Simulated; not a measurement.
{"formula": "Sc3Br7Cl", "space_group": "Cm", "property": "Bader charges", "method": {"name": "r²SCAN+rVV10, with Bader's analysis of the density", "program": "our DFT code", "known_error": "In our tests on over 100 crystals, our DFT code's and VASP's mean charges of an element differed by 0.01 e in the median, and by about 0.3 e at most, in perchlorates, where our DFT code's match a calculation with all the electrons."}, "notes": ["A Bader charge is not an oxidation state: in a salt it's usually smaller, and in an alloy it also counts how the atoms share the space.", "Our own script averages the atoms' charges, and gives any maximum of the density on a bond between two like atoms of a non-metal or metalloid to those atoms.", "Electrons between the atoms, as in an electride, count as an atom's unless the density has a maximum there.", "The remaining notes are on the crystal's structure and ground state.", "Without a U, r²SCAN+rVV10 can turn an insulating oxide or halide with moments into a metal.", "r²SCAN+rVV10 can give a metal moments that are too large, or that the real one lacks, and can choose the wrong order."], "caution": "The crystal's structure or ground state is in some doubt; see the notes after the results.", "structure": {"cell": {"a": 13.114, "b": 7.582, "c": 9.049, "beta": 136.52}, "sites": [["Sc", "2a", 0, 0, 0], ["Sc", "4b", 0.2471, 0.2482, -0.0017], ["Br", "2a", 0.4504, 0, 0.2404], ["Br", "2a", 0.5462, 0, 0.7574], ["Br", "2a", 0.9604, 0, 0.257], ["Br", "4b", 0.206, 0.2466, 0.2448], ["Br", "4b", 0.292, 0.2544, 0.7556], ["Cl", "2a", 0.0497, 0, 0.7695]], "relaxed_in": "r²SCAN+rVV10", "starting_structure": "a calculated one from the Alexandria database"}, "values": {"mean_charges_e": {"Sc": 1.82, "Br": -0.67, "Cl": -0.76}, "mean_basin_volumes_Å3": {"Sc": 10.7, "Br": 35.4, "Cl": 29.6}}, "ground_state": {"method": "r²SCAN+rVV10", "program": "our DFT code", "energy_above_hull_meV_per_atom": 19, "magnetic_order": "ferromagnetic", "kind_of_order_is_decided_in_this_method": false}, "notes_on_the_results": {"notes": ["The remaining notes are on the crystal's structure and ground state.", "The magnetic order is undecided, since the lowest states are too close to rank with confidence.", "The ground state's Fermi level lies about 0.2 eV above a gap of about 2.6 eV, with 1 electron between them for every 11 atoms."]}, "run_times": {"this_property": ["Our DFT code, r²SCAN+rVV10 single point with Bader charges (11 atoms, 288 k-points, spin-polarised): 1.7 min on 16 vCPUs (Intel Xeon)."]}}